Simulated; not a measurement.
{"formula": "RhIrPdPt", "space_group": "R3m", "property": "orbital make-up of the electronic states", "method": {"name": "r²SCAN, with Löwdin's projections of the states", "program": "our DFT code", "known_error": "In our tests on 61 crystals, our DFT code and VASP agreed within 0.05 eV on a centre and 1 point on a share nine times in ten, but another choice of orbitals often changes a share by 10 to 60% of itself, and typically moves a centre by 0.1 eV, or by 0.3 for an early metal's d and 0.7 for a metal's p."}, "notes": ["Our DFT code projects the states on free atoms' orbitals, made orthogonal by Löwdin's method, and our own script averages over energy, so counts and shares are approximate.", "A shell's centre is the mean energy of the middle 80% of its filled states, over all its element's atoms, and its marks are the means around their 10% and 90% points. Its count includes its share of the bonds, so a formally empty shell has one too.", "Energies are from the Fermi level, and states are counted down to −12 eV. A shell may have gaps between its marks, so its centre is a mean and needn't be a level. Weight in a distant band can pull a mark far out, and the centre too.", "Densities of states are of both spins, and are converged to about 5%, except beside narrow peaks and in dips. Those at the Fermi level are averaged over about 0.1 eV, so beside a steep edge they take in its tail.", "The rest of the states lies in shells that aren't named, such as most elements' outer s, or in no orbital, as between the atoms. Most metals' empty p shells aren't projected on, so their neighbours' counts and shares take in part of that weight.", "These states are calculated without spin–orbit coupling, which would split Ir 5d and Pt 5d."], "structure": {"cell": {"a": 2.734, "c": 26.951}, "sites": [["Rh", "3a", 0, 0, 0], ["Ir", "3a", 0, 0, 0.4117], ["Pd", "3a", 0, 0, 0.1627], ["Pt", "3a", 0, 0, 0.5829]], "relaxed_in": "r²SCAN", "starting_structure": "a calculated one from the Alexandria database"}, "values": {"filled_shells": {"Rh 4d": {"electrons_per_atom": 8.1, "centre_eV": -3.19, "lower_mark_eV": -6.0, "upper_mark_eV": -0.6}, "Ir 5d": {"electrons_per_atom": 7.8, "centre_eV": -3.74, "lower_mark_eV": -6.3, "upper_mark_eV": -0.8}, "Pd 4d": {"electrons_per_atom": 9.2, "centre_eV": -2.87, "lower_mark_eV": -5.3, "upper_mark_eV": -0.6}, "Pt 5d": {"electrons_per_atom": 8.9, "centre_eV": -3.57, "lower_mark_eV": -6.1, "upper_mark_eV": -0.8}}, "states_at_the_fermi_level_per_eV_per_atom": 1.29, "mean_states_per_eV_per_atom_in_ranges_from_the_fermi_level": {"−1.5 to 0 eV": 1.22, "−0.3 to 0 eV": 1.34, "0 to 0.3 eV": 1.4, "0 to 1.5 eV": 0.81}, "shares_at_the_fermi_level_percent": {"Rh 4d": 30, "Ir 5d": 23, "Pt 5d": 22, "Pd 4d": 20, "the rest": 5}, "states_at_the_fermi_level_per_eV_per_atom_of_its_element": {"Rh 4d": 1.52, "Ir 5d": 1.19, "Pd 4d": 1.05, "Pt 5d": 1.13}}, "ground_state": {"method": "r²SCAN", "program": "our DFT code", "energy_above_hull_meV_per_atom": 60, "magnetic_order": "none"}, "notes_on_the_results": {"notes": ["Within 1.5 eV of the Fermi level the density of states, per eV and atom and averaged over about 0.1 eV, is highest (1.66) at +0.30 eV. Within 1.5 eV of the Fermi level it is lowest (0.26) at the upper end of that range."]}, "run_times": {"this_property": ["Our DFT code, r²SCAN single point with density of states (4 atoms, 15×15×15 k-mesh, 28×28×28 k-mesh for the density of states): 38 s on 16 vCPUs (AMD EPYC)."]}}